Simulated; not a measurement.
{"formula": "AgZnF5", "space_group": "P-1", "property": "magnetic ground state among collinear orders", "method": {"name": "r²SCAN", "program": "dft", "known_error": "On insulators without a U in our tests, it told rightly whether a magnet has a net moment or is an antiferromagnet in 124 of 135, missed measured ordered moments by 0.4 μB on average, and gave an order to 9 of 22 that really have none. Its competing phases and elements may have used one too. Put on one zero, their energies agreed within 0.13 meV per atom in nine of ten, but about one magnetic run in fifty ended in another state."}, "caution": "Some of these results are doubtful; see the notes after them.", "structure": {"cell": {"a": 4.938, "b": 5.508, "c": 7.751, "alpha": 106.12, "beta": 96.92, "gamma": 106.18}, "sites": [["Ag", "1a", 0, 0, 0], ["Ag", "1g", 0, 0.5, 0.5], ["Zn", "2i", 0.4619, 0.2866, 0.7805], ["F", "2i", 0.1411, 0.9766, 0.7017], ["F", "2i", 0.2227, 0.5086, 0.7252], ["F", "2i", 0.307, 0.9038, 0.1156], ["F", "2i", 0.2788, 0.3635, 0.0364], ["F", "2i", 0.3525, 0.6646, 0.4246]], "relaxed_in": "r²SCAN", "starting_structure": "a calculated one from the Materials Project"}, "values": {"magnetic_order": "none", "kind_of_order_is_decided_in_this_method": true, "net_moment_μB_per_formula_unit": 0.0}, "ground_state": {"method": "r²SCAN", "program": "dft", "energy_above_hull_meV_per_atom": 67}, "notes_on_the_results": {"notes": ["The crystal's relaxation moved far from the starting structure.", "No lower state came from starting with parallel or opposed spins.", "In r²SCAN, a gap as narrow as this crystal's is often half the real one, or less."]}}